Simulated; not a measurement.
{"formula": "KNpGeBr6", "space_group": "P-31c", "property": "refractive index and optical absorption", "method": {"name": "r²SCAN+rVV10 by independent particles, moved to HSE06's gap, without excitons, local fields, phonons or spin–orbit coupling", "program": "dft", "known_error": "We have no test on magnets, and in our tests on 54 other crystals with direct gaps over 1.2 eV, it missed the refractive index measured below the gap by 3% on average."}, "notes": ["In a magnet one shift for all transitions is crude, and those within an ion's own shell, which colour many such crystals, are missing. With Np, spin–orbit coupling could lower the edge by anything from almost nothing to about 1.2 eV, and no value from this spectrum is corrected for that. If p, d or f levels of Np form a band edge, spin–orbit coupling mixes them, which can brighten a weak or forbidden transition, though not one that parity forbids. r²SCAN+rVV10 misplaces the f levels of Np, so the transitions from or to them are unreliable.", "Spin–orbit coupling, which is left out, splits a partly filled f shell, and may change the gap and this spectrum markedly.", "The onsets share the error of HSE06's gap. We have no test on such magnets, and in our tests on four magnetic dioxides of actinides HSE06 missed the measured gap by 0.3 eV on average.", "The remaining notes are on the crystal's structure and ground state.", "A partly filled 5f shell has several states in r²SCAN, and a calculation can end in one that is up to 0.1 eV per atom above the lowest, with another gap and another ranking of the magnetic orders.", "The ground state's moments on neptunium are the spins alone, without the orbital moments that spin–orbit coupling brings. The real moments on neptunium, and their order, may be quite different, or they may vanish.", "r²SCAN puts the filled 5f levels of neptunium too high and the empty ones too low, so the real gap may be much wider than r²SCAN's, as it was by 1.5 to 2 eV in our tests of three dioxides.", "r²SCAN+rVV10 can choose the wrong magnetic order, or give one to a crystal that really has none."], "caution": "The crystal's structure or ground state is in some doubt; see the notes after the results.", "structure": {"cell": {"a": 7.325, "c": 13.72}, "sites": [["K", "2b", 0, 0, 0], ["Np", "2c", "1/3", "2/3", 0.25], ["Ge", "2d", "2/3", "1/3", 0.25], ["Br", "12i", 0.0093, 0.3731, 0.6298]], "relaxed_in": "r²SCAN+rVV10", "starting_structure": "a calculated one from the Alexandria database"}, "values": {"refractive_index_at_long_wavelengths": 1.86, "electronic_permittivity": 3.45, "refractive_index_at_589_nm": 1.9, "refractive_index_at_589_nm_by_polarisation": {"across c": 1.91, "along c": 1.89}, "birefringence_at_long_wavelengths": 0.018, "birefringence_at_589_nm": 0.02, "abbe_number": 28, "onset_of_direct_absorption_at_1_per_μm_eV": 4.62, "onset_above_band_gap_eV": 0.86, "onset_of_direct_absorption_at_10_per_μm_eV": 5.0, "direct_absorption_at_589_nm_per_μm": 0, "efficiency_of_an_ideal_solar_cell_0.5_μm_thick_by_direct_absorption_percent": 0.0}, "ground_state": {"method": "r²SCAN+rVV10", "program": "dft", "energy_above_hull_meV_per_atom": 55, "magnetic_order": "ferromagnetic", "kind_of_order_is_decided_in_this_method": false}, "notes_on_the_results": {"notes": ["Every transition is moved up by 1.84 eV, which makes the least direct gap 3.76 eV, as in HSE06. That is also its band gap.", "The transition across r²SCAN+rVV10's least direct gap, at Γ, is forbidden or nearly so: its Kane energy 2|p|²/m is under 0.01 eV. The first transition at that point whose mean Kane energy is 1 eV or more lies 2.64 eV higher.", "Direct absorption that is under 1 per μm, but can still matter in a thick piece, begins at the least direct gap of 3.76 eV.", "The polarisations' onsets lie close together: their spread, from where one reaches 1 per μm to where all do, is 0.05 eV.", "Up to 11 eV, the mean ε₂, smoothed by 0.1 eV, has peaks of 1.3 at 5.3 eV, 7.5 at 6.2 eV, 7.3 at 7.5 eV and 3.9 at 10.1 eV.", "The remaining notes are on the crystal's structure and ground state.", "The magnetic order is undecided, since the lowest states are too close to rank with confidence. The spins lie 7.3 Å or more apart and hardly couple, so they would be paramagnetic at all but the lowest temperatures."]}, "run_times": {"this_property": ["HSE06 single point with band energies (18 atoms, 12 k-points, bands at 2 k-points, spin-polarised): 11 min on 16 vCPUs (Intel Xeon).", "HSE06 single point with band energies (18 atoms, 12 k-points, bands at 2 k-points, spin-polarised): 3.4 min on 32 vCPUs (Intel Xeon).", "PBEsol+U single point, 3 runs (18 atoms, 2×2×2 k-mesh, spin-polarised): 32 s to 1.7 min each on 4 vCPUs (Intel Xeon), summing to 2.8 min.", "PBEsol+U search for the lowest filling of the orbitals (18 atoms, 2×2×2 k-mesh, spin-polarised, light settings): 2.2 min on 4 vCPUs (Intel Xeon).", "r²SCAN+rVV10 single point with independent-particle optics, 2 runs (18 atoms, 75 k-points, spin-polarised): 74 s (1 k-point for the optics, 61 empty bands) and 7.1 min (133 empty bands, k·p interpolation between the k-points) on 16 vCPUs.", "Together these used 7.3 vCPU-hours."]}}